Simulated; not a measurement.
{"formula": "KCuTiSe3", "space_group": "P2_1/m", "property": "Bader charges", "method": {"name": "r²SCAN, with Bader's analysis of the density", "program": "our DFT code", "known_error": "In our tests on over 100 crystals, our DFT code's and VASP's mean charges of an element differed by 0.01 e in the median, and by about 0.3 e at most, in perchlorates, where our DFT code's match a calculation with all the electrons."}, "notes": ["Sites are numbered by element in the order of the structure's list, and are given only where an element's atoms differ by 0.05 e or more.", "A Bader charge is not an oxidation state: in a salt it's usually smaller, and in an alloy it also counts how the atoms share the space.", "Our own script averages the atoms' charges, and gives any maximum of the density on a bond between two like atoms of a non-metal or metalloid to those atoms.", "The remaining notes are on the crystal's structure and ground state.", "r²SCAN puts Cu's and Ag's filled d levels too high, so such a compound's gap is typically 0.6 to 1.1 eV too narrow, and can close."], "values": {"mean_charges_e": {"K": 0.82, "Cu": 0.35, "Ti": 1.73, "Se": -0.97}, "charges_of_unlike_sites_e": {"Se1": -1.0, "Se2": -1.03, "Se3": -0.87}, "mean_basin_volumes_Å3": {"K": 21.4, "Cu": 13.2, "Ti": 9.8, "Se": 31.8}}, "structure": {"cell": {"a": 8.529, "b": 3.775, "c": 9.456, "beta": 112.44}, "sites": [["K", "2e", 0.2319, 0.25, 0.2593], ["Cu", "2e", 0.0807, 0.25, 0.6006], ["Ti", "2e", 0.6903, 0.25, 0.1653], ["Se", "2e", 0.116, 0.25, 0.8629], ["Se", "2e", 0.5322, 0.25, 0.8623], ["Se", "2e", 0.7659, 0.25, 0.4478]], "relaxed_in": "r²SCAN", "starting_structure": "a calculated one from the Alexandria database"}, "ground_state": {"method": "r²SCAN", "program": "our DFT code", "energy_above_hull_meV_per_atom": 6, "magnetic_order": "none"}, "run_times": {"this_property": ["Our DFT code, r²SCAN single point with Bader charges (12 atoms, 144 k-points): 46 s on 4 vCPUs (Intel Xeon)."]}}